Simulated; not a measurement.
{"formula": "Ca2NiRhO6", "space_group": "C2/m", "property": "magnetic ordering temperature, exchange couplings and magnons", "method": {"name": "r²SCAN linear response, with a classical Monte Carlo", "program": "The DFT code and UppASD 6.0.2"}, "notes": ["These values belong to the calculated collinear order, which may well not be the real one, and another order would have others.", "The spins are turned slightly, with all the electrons free to relax, and the energy is mapped on E = −Σ J e·e over pairs of unit vectors, so a positive J favours parallel spins.", "The response leaves out the U with which the crystal was relaxed.", "The model leaves out anisotropy, which can hold a collinear order against a small gain.", "The Curie–Weiss temperature is much rougher than an ordering temperature, and can have the wrong sign where couplings compete.", "A coupling's neighbours are the number of such pairs that an atom of its first site has, on average.", "An element's sites are numbered as they come in the structure.", "The remaining notes are on the crystal's structure and ground state.", "r²SCAN+U can choose the wrong magnetic order, or give one to a crystal that really has none."], "caution": "Some of these results are doubtful; see the notes after them.", "values": {"neel_temperature_K": null, "mean_field_temperature_K": null, "curie_weiss_temperature_K": 18, "model_keeps_the_order": false, "magnon_bandwidth_meV": null, "mean_spins_with_what_they_induce_μB": {"Ni": 1.73, "Rh": 2.61}, "chief_couplings": [{"pair": "Ni–Rh", "distance_Å": 3.81, "neighbours": 1, "spins": "parallel", "J_meV": 9.3}, {"pair": "Ni–Rh", "distance_Å": 3.81, "neighbours": 1, "spins": "opposed", "J_meV": -5.3}, {"pair": "Ni–Rh", "distance_Å": 3.84, "neighbours": 2, "spins": "parallel", "J_meV": 17.8}, {"pair": "Ni–Rh", "distance_Å": 3.84, "neighbours": 2, "spins": "opposed", "J_meV": -4.5}, {"pair": "Ni–Ni", "distance_Å": 5.39, "neighbours": 4, "spins": "parallel", "J_meV": -2.0}, {"pair": "Ni–Ni", "distance_Å": 5.39, "neighbours": 2, "spins": "parallel", "J_meV": -1.0}, {"pair": "Ni–Ni", "distance_Å": 5.43, "neighbours": 4, "spins": "opposed", "J_meV": -1.3}, {"pair": "Ni–Ni", "distance_Å": 7.62, "neighbours": 2, "spins": "opposed", "J_meV": -4.7}, {"pair": "Ni–Ni", "distance_Å": 7.68, "neighbours": 4, "spins": "opposed", "J_meV": -6.5}, {"pair": "Rh–Rh", "distance_Å": 5.39, "neighbours": 2, "spins": "parallel", "J_meV": -3.4}, {"pair": "Rh–Rh", "distance_Å": 5.39, "neighbours": 4, "spins": "parallel", "J_meV": 0.8}]}, "structure": {"cell": {"a": 9.334, "b": 5.391, "c": 5.475, "beta": 125.25}, "sites": [["Ca", "4i", 0.25, 0, 0.7354], ["Ni", "2a", 0, 0, 0], ["Rh", "2d", 0, 0.5, 0.5], ["O", "4i", 0.2575, 0, 0.1607], ["O", "8j", 0.0537, 0.2527, 0.3109]], "relaxed_in": "r²SCAN+U (U = 2.4 eV on Ni)", "starting_structure": "a calculated one from the Alexandria database"}, "ground_state": {"method": "r²SCAN+U", "program": "dft", "energy_above_hull_meV_per_atom": 47, "magnetic_order": "antiferromagnetic"}, "notes_on_the_results": {"notes": ["In this calculation it is an insulator, with a gap of 0.21 eV. That is judged on a k-mesh, between whose points so narrow a gap may close. The moments on O1 (0.20 μB) and O2 (0.24 μB) count as induced, and not as spins. Induced moments are by Hirshfeld's partitioning.", "All of one atom's couplings add up to: Ni +90.7, Rh +57.4 meV. In such a sum each counts as positive where it favours this order. The model fades them out between 7 and 14 Å, and each sum is of the faded ones, though the chief couplings are given whole. Pairs that the crystal's symmetry relates have different couplings in this order, which no Heisenberg model on a rigid lattice would give. The couplings are therefore averaged for all but the magnons, and then add up to: Ni +30.7, Rh −2.64 meV. In the model, parallel spins lie 8.2 meV per spin above this order, with the structure held.", "Cooled in UppASD, the model ends in a spiral or canted state, 8.8 meV per spin below this order. That gain is 55.6% of the cooled state's energy. In that state the Ni–Rh pairs at 3.84 Å that are opposed in this order have a mean cosine of +0.38, and the Ni–Rh pairs at 3.84 Å that are parallel in this order have a mean cosine of +0.38.", "In a classical Monte Carlo (UppASD) the cooled state orders at 73 K, against 138 K in mean field. Since that state isn't the collinear order that was calculated, neither of its temperatures is given as a value. Couplings from small turns may not hold so far from the calculated order, so they suggest only that turning some spins would lower it.", "The response is on a k-mesh of 108 points, with a smearing of 0.05 eV.", "With the same couplings, quantum spins that all had one S would have mean-field and Curie–Weiss temperatures (S + 1)/S times as large as these classical ones. But the model's moments differ in size, and if the real spins do too, no such factor holds.", "For Cr, Mn, Fe and Ni, r²SCAN's couplings are usually too strong (judging by Alaei et al., arXiv:2504.15764). Classical spins order too low, which partly hides that in the temperature.", "The remaining notes are on the crystal's structure and ground state.", "Another structure of this formula, one from Alexandria in space group P2_1/c, lies 24 meV per atom below the crystal.", "In its magnetic order, a distortion shifts atoms by up to 0.03 Å, which is averaged out in the structure that is given.", "The crystal has moments on Rh, which has no U, and in our tests on such compounds the gap in r²SCAN+U was typically a third of HSE06's.", "The ground state leaves out spin–orbit coupling, which is strong on Rh, and can change or remove the moments, and with them the order and any gap."]}, "run_times": {"this_property": ["r²SCAN single point (20 atoms, 64 k-points, spin-polarised, light settings): 21 s on 16 vCPUs (AMD EPYC).", "r²SCAN single point with exchange couplings (20 atoms, 108 k-points, spin-polarised): 2.3 min on 16 vCPUs (Intel Xeon).", "UppASD, classical Heisenberg Monte Carlo temperature scan with the model's ground state and spin waves (4 spins and 404 couplings per cell, supercells of some thousands of spins): 4.3 min on 2 vCPUs (AMD EPYC).", "Together these used 51 vCPU-minutes."]}}